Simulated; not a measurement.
{"film": "amorphous InGaZnO₄", "defect": "an oxygen vacancy", "method": "Plane-wave PAW DFT in VASP 6.6.1, with the potentials In_d, Ga_d_GW, Zn, O and H, at 450 eV, in a periodic amorphous cell of about 72 metal atoms, made self-consistent at the one k-point (¼, ¼, ¼). Each run begins with a rough one in PBEsol, which in a charged cell gives a BRMIX warning, as it starts from neutral atoms. Every run is a single point at a structure that r²SCAN relaxed in our DFT code, in a cell that a learned potential had quenched. A defect's structure is a minimum from a search about one site. It needn't be the lowest there, nor its charge the stable one. The cell has one defect for about 100 O, and a uniform background cancels any charge. Its O are matched to the perfect film's by the least movement, which also names any vacant site, and a distance from the defect is from the nearest of that site and its H. The O K edge is the absorption of X-rays by one O's 1s electron, in the dipole approximation, as the mean of three polarisations. The cell is made self-consistent, without spin, with a whole 1s electron or half of one taken from that O and from the cell, in the meta-GGA r²SCAN or LAK. With that density held, the empty levels are found at four special k-points. A line's energy is its level, plus the cost in total energy of the whole hole in the same functional, plus one constant for each method, which puts crystalline ZnO's highest peak at 537.6 eV, the median of seven published spectra, which span 1.1 eV. Lines are Gaussians, 1 eV wide at half height, and there are no vibrations or excitations of a second electron. Everything is for 528 to 548 eV. The edge is where the cross-section first reaches 0.25 Mb, the mean energy is weighted by it, and a peak is a maximum that stands out by 3% of the highest. An initial-state shift is the depth of r²SCAN's 1s level with no hole, less the mean in the perfect cell. For that, the levels of the half of the atoms that lie furthest from the defect are aligned with the perfect cell's. The O is the hydroxyl's, or at a vacancy the one within 4 Å whose level the vacancy changes most, up or down. It's compared with the O at the same site of the perfect film. A film's spectrum would be the mean over all its O. The initial-state shifts aren't corrected for the charged defect's periodic images or background. In, Ga and Zn count as bonded to O within 2.65, 2.35 and 2.5 Å, and to H within 2.45, 2.2 and 2.25, and H to O within 1.3.", "film's_making": "The film is modelled by 8 cubic, periodic and stoichiometric cells of 168 atoms, with no surface and no hydrogen of their own. A learned potential cooled each from a melt, at 10 K/ps from 1,900 to 700 K, at no pressure. r²SCAN relaxed the cells to zero pressure, though a cube keeps a shear stress of about 1 GPa, and aged them: it put a vacancy (neutral, and +2) or a proton at each O, or a hydride beside each metal atom, relaxed, undid that and relaxed again, and kept any form that was over 0.04 eV lower with no O–O or metal–metal bond. A wider search can still find lower ones. A sputtered or ALD film isn't made so, and its structure may differ.", "known_errors": "At three sites in r²SCAN with a whole hole, a 3×3×3 mesh in place of the four k-points changed the cross-section by 1% on average, and moved the edge and peaks by at most 0.1 eV, though a faint peak can come or go. No larger cell was tried, and no second code has repeated a spectrum.", "lab_check": "Six measured peaks of crystalline β-Ga₂O₃, In₂O₃ and Mg(OH)₂ were compared with our nearest ones. On the scale that we had fixed beforehand, from the highest peaks of ZnO and MgO, r²SCAN's with a whole hole were 1.0 eV off on average, or 30% of the peaks' spacing, which misses our bar of 15%. That matched different peaks of MgO, so after seeing the spectra we set the scale here on ZnO alone. On it the miss is 0.5 eV (15%) with a whole hole in either functional, which is no fresh test. Half a hole does as well on the oxides, but gives no separate first peak in the hydroxide. The heights weren't checked, and we found no measured spectrum of a film like these or of a defect.", "series": "O K edges: oxygen vacancies in amorphous InGaZnO₄", "cell": {"name": "cell 4, site 73", "atoms_with_no_defect": "In24 Ga24 Zn24 O96", "side_Å": 12.96, "film's_density_g/cm³": 5.84}, "charge": "+2", "metals_about_the_vacant_site_in_the_perfect_film": "In2Ga", "atoms_within_4_Å_of_the_defect_or_described_below,_by_their_numbers_in_this_cell,_xyz_in_Å": "the vacant site: 0.00 0.00 0.00; O 157: 0.69 0.92 1.73; Ga 39: 1.93 0.83 0.33; In 7: -0.60 -0.60 2.31; O 163: -1.92 -1.26 -0.90; In 5: -0.39 -1.03 -2.26; Ga 42: -2.53 0.35 -0.26; O 111: 0.98 -2.19 -1.28; O 122: -2.32 0.23 1.55; O 137: 1.33 2.43 -0.52; O 76: -1.89 1.71 -1.29; O 113: 2.56 0.10 -1.30; O 158: 2.53 -1.05 0.95; Ga 27: 2.71 -1.68 -0.84; In 17: -0.54 3.20 -0.90; O 125: 0.49 0.48 -3.35; O 156: -0.05 -2.56 2.32; In 8: 0.20 2.76 2.73; O 135: -0.89 3.65 1.11", "O": "atom 163", "is": "the most changed O within 4 Å", "neighbours_(and_how_many_O_each_metal_has)": "Ga at 1.84 Å (4 O), In at 2.06 Å (4 O), In at 2.22 Å (6 O)", "from_the_defect_Å": 2.46, "in_the_perfect_film": "Ga at 1.85 Å (4 O), In at 2.10 Å (5 O), In at 2.14 Å (5 O)", "moved_from_there_Å": 0.34, "initial-state_shift_in_r²SCAN_eV": 0.33, "of_which_the_change_from_the_perfect_film_eV": 0.6, "absorption_in_the_perfect_film": {"cross-section_in_Mb_at_every_0.5_eV_from_528_eV": {"r²SCAN, whole hole": "0.00 0.00 0.00 0.00 0.00 0.01 0.04 0.12 0.26 0.47 0.73 0.86 0.92 0.98 0.95 0.95 0.96 0.89 0.84 0.73 0.65 0.66 0.61 0.53 0.48 0.45 0.43 0.41 0.39 0.35 0.31 0.28 0.28 0.28 0.28 0.28 0.29 0.30 0.33 0.32 0.32", "r²SCAN, half a hole": "0.00 0.00 0.00 0.00 0.01 0.03 0.08 0.15 0.24 0.42 0.60 0.74 0.81 0.90 0.97 1.08 1.13 1.12 1.05 0.93 0.91 0.92 0.83 0.73 0.67 0.62 0.58 0.53 0.49 0.43 0.37 0.35 0.34 0.34 0.34 0.33 0.33 0.36 0.36 0.34 0.35", "LAK, whole hole": "0.00 0.00 0.00 0.00 0.00 0.01 0.04 0.12 0.25 0.46 0.72 0.86 0.92 0.97 0.97 0.97 0.95 0.87 0.80 0.69 0.63 0.63 0.57 0.49 0.46 0.43 0.41 0.40 0.38 0.36 0.31 0.28 0.27 0.27 0.27 0.28 0.29 0.30 0.32 0.32 0.32"}, "peaks_in_eV_(and_Mb)": {"r²SCAN, whole hole": "534.6 (0.98), 535.8 (0.97)", "r²SCAN, half a hole": "536.0 (1.13)", "LAK, whole hole": "534.7 (0.98)"}, "edge_eV": {"r²SCAN, whole hole": 531.98, "r²SCAN, half a hole": 532.02, "LAK, whole hole": 531.99}, "mean_energy_eV": {"r²SCAN, whole hole": 538.19, "r²SCAN, half a hole": 538.5, "LAK, whole hole": 538.17}}, "absorption_with_the_defect": {"cross-section_in_Mb_at_every_0.5_eV_from_528_eV": {"r²SCAN, whole hole": "0.00 0.00 0.00 0.00 0.00 0.03 0.11 0.22 0.39 0.59 0.72 0.77 0.79 0.84 0.92 0.97 0.93 0.88 0.78 0.68 0.60 0.58 0.53 0.51 0.55 0.57 0.51 0.44 0.39 0.35 0.34 0.32 0.30 0.29 0.27 0.26 0.27 0.30 0.30 0.30 0.31", "r²SCAN, half a hole": "0.00 0.00 0.00 0.00 0.01 0.04 0.11 0.24 0.42 0.60 0.70 0.67 0.71 0.80 0.94 1.04 1.06 1.07 1.02 0.90 0.85 0.79 0.70 0.66 0.72 0.74 0.67 0.57 0.48 0.44 0.42 0.39 0.37 0.34 0.31 0.32 0.34 0.33 0.32 0.32 0.33", "LAK, whole hole": "0.00 0.00 0.00 0.00 0.00 0.04 0.14 0.23 0.39 0.58 0.71 0.78 0.79 0.82 0.91 0.98 0.95 0.86 0.74 0.64 0.57 0.56 0.51 0.49 0.52 0.53 0.48 0.41 0.38 0.35 0.34 0.32 0.30 0.28 0.26 0.25 0.27 0.30 0.30 0.30 0.32"}, "peaks_in_eV_(and_Mb)": {"r²SCAN, whole hole": "535.4 (0.97), 540.4 (0.58)", "r²SCAN, half a hole": "536.5 (1.07), 540.3 (0.75)", "LAK, whole hole": "535.5 (0.98), 540.3 (0.54)"}, "edge_eV": {"r²SCAN, whole hole": 531.62, "r²SCAN, half a hole": 531.52, "LAK, whole hole": 531.58}, "mean_energy_eV": {"r²SCAN, whole hole": 538.14, "r²SCAN, half a hole": 538.41, "LAK, whole hole": 538.1}}, "change_from_the_perfect_film_eV": {"edge": {"r²SCAN, whole hole": -0.36, "r²SCAN, half a hole": -0.5, "LAK, whole hole": -0.41}, "mean energy": {"r²SCAN, whole hole": -0.05, "r²SCAN, half a hole": -0.08, "LAK, whole hole": -0.06}}, "run_times": ["r²SCAN ground state, with core levels and field gradients, in VASP, 2 runs (167 to 168 atoms): 574 to 1,881 s each on 16 vCPUs (AMD EPYC, Intel Xeon).", "r²SCAN single point with a core hole, and its absorption at that density, in VASP, 2 runs (167 to 168 atoms): 2,455 to 2,995 s each on 16 vCPUs (AMD EPYC).", "r²SCAN single point with half a core hole, and its absorption at that density, in VASP, 2 runs (167 to 168 atoms): 1,499 to 2,133 s each on 16 vCPUs (AMD EPYC).", "LAK single point with a core hole, and its absorption at that density, in VASP, 2 runs (167 to 168 atoms): 1,660 to 2,856 s each on 16 vCPUs (AMD EPYC, Intel Xeon).", "LAK ground state, with core levels and field gradients, in VASP, 2 runs (167 to 168 atoms): 814 to 911 s each on 16 vCPUs (AMD EPYC)."]}